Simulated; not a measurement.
{"formula": "SrBi2Al2O7", "space_group": "R32", "property": "lattice thermal conductivity", "of": {"temperature_K": 300}, "method": {"name": "the phonons' Boltzmann equation with three-phonon, four-phonon and isotope scattering, and wave-like tunnelling between branches, on forces from r²SCAN", "program": "The DFT code, and phono3py 4.13, with our own scripts for the force constants, the four-phonon rates and the isotopes' scattering", "known_error": "In our test of r²SCAN near 300 K on 44 crystals that are bonded in three dimensions, it lay typically 13% above single crystals' measured values and 50% above polycrystals', and one in ten was off by a factor of 2. Our first tests had four-phonon rates from the quartic constants alone. With this record's method, on r²SCAN's or r²SCAN+rVV10's forces from the DFT code, 68 crystals' conductivities near 300 K lay a median of 12% above their measured values, and missed them by a factor of 1.3 on average. Most of those have no molecular ion."}, "notes": ["The crystal is taken as perfectly ordered, and any mixing of its elements on one kind of site, as in a solid solution, would usually lower the conductivity, and greatly if their masses differ widely.", "The conductivity is a mean over directions, for the perfect lattice as it is at 0 K, whether or not that survives to this temperature.", "The force constants were fitted to the forces in 118 randomly displaced supercells, with Born charges found by perturbation theory with r²SCAN.", "The strongest bonds set the cubic forces' share, which says little of a loosely held atom.", "The carriers' medians are weighted by the heat that each mode carries, and that of the free path needn't be the product of the other two. These medians follow whichever modes still carry the heat, so more scattering can raise them.", "Branches are counted from the lowest at each wavevector.", "The phonons' mesh has 729 wavevectors, and a listed mode's share of the heat is that of all its equivalent wavevectors together. The modes nearest Γ also stand for the longer waves that the mesh misses, so their shares, and those of the lowest frequencies, depend on the mesh.", "Tunnelling between branches is in the conductivity, and is left out of the shares of the heat and of the medians.", "An element's sites are numbered in the order in which the structure lists them.", "Wavevectors q are in the reciprocal axes of the conventional cell.", "The vibrations are calculated without spin–orbit coupling, which can shift them with such heavy atoms.", "The remaining notes are on the crystal's structure and ground state.", "With spin–orbit coupling a gap in r²SCAN is usually too narrow, so it needn't be nearer the real one than the gap without."], "structure": {"cell": {"a": 5.433, "c": 23.368}, "sites": [["Sr", "3a", 0, 0, 0], ["Bi", "6c", 0, 0, 0.2178], ["Al", "6c", 0, 0, 0.4254], ["O", "3b", 0, 0, 0.5], ["O", "18f", 0.0094, 0.3777, 0.0681]], "relaxed_in": "r²SCAN", "starting_structure": "a calculated one from the Open Quantum Materials Database"}, "values": {"conductivity_W_per_m_K": 1.9, "conductivity_by_axis_W_per_m_K": {"a": 1.9, "b": 1.9, "c": 1.9}, "isotopically_pure_conductivity_W_per_m_K": 1.9, "conductivity_in_100_nm_grains_W_per_m_K": 1.6, "frequency_below_which_heat_is_carried_in_100_nm_grains_cm-1": {"50%": 53, "90%": 240}, "percent_of_heat_by_the_lowest_three_branches_in_100_nm_grains": 52, "lattice_thermal_diffusivity_mm2_per_s": 1.0, "isochoric_heat_capacity_MJ_per_m3_K": 1.88, "heat_carriers": {"median_free_path_nm": null, "median_speed_km_per_s": 1.8, "median_lifetime_ps": null, "percent_of_heat_capacity_that_carries_half_the_heat": null}, "frequency_below_which_heat_is_carried_cm-1": {"50%": 47, "90%": 218}, "percent_of_heat_by_frequency_cm-1": {"0 to 100": 80, "100 to 200": 8, "200 to 300": 4, "300 to 400": 1, "400 to 500": 0, "500 to 600": 3, "over 600": 3}, "percent_of_heat_by_branch": {"1": 16, "2": 25, "3": 18, "4": 6, "5": 10, "6": 4, "7 to 36": 22}, "modes_that_carry_the_most_heat": [{"branch": 3, "at": "q = (1/9, 0, 0)", "equivalent_wavevectors": 6, "frequency_cm-1": 34, "speed_km_per_s": 4.0, "lifetime_ps": null, "percent_of_heat": null}, {"branch": 2, "at": "q = (1/9, 0, 0)", "equivalent_wavevectors": 6, "frequency_cm-1": 16, "speed_km_per_s": 2.2, "lifetime_ps": null, "percent_of_heat": null}, {"branch": 1, "at": "q = (0, 1/9, 1/3)", "equivalent_wavevectors": 6, "frequency_cm-1": 20, "speed_km_per_s": 2.1, "lifetime_ps": null, "percent_of_heat": null}, {"branch": 1, "at": "q = (1/9, 0, 0)", "equivalent_wavevectors": 6, "frequency_cm-1": 15, "speed_km_per_s": 1.9, "lifetime_ps": null, "percent_of_heat": null}, {"branch": 2, "at": "q = (0, 1/9, 1/3)", "equivalent_wavevectors": 6, "frequency_cm-1": 21, "speed_km_per_s": 2.4, "lifetime_ps": null, "percent_of_heat": null}, {"branch": 2, "at": "q = (1/9, 0, 1/3)", "equivalent_wavevectors": 6, "frequency_cm-1": 22, "speed_km_per_s": 2.6, "lifetime_ps": null, "percent_of_heat": null}, {"branch": 2, "at": "q = (0, 0, 1/3)", "equivalent_wavevectors": 2, "frequency_cm-1": 9, "speed_km_per_s": 1.9, "lifetime_ps": null, "percent_of_heat": null}, {"branch": 3, "at": "q = (0, 1/9, 1/3)", "equivalent_wavevectors": 6, "frequency_cm-1": 34, "speed_km_per_s": 3.4, "lifetime_ps": null, "percent_of_heat": null}], "heat_capacity_weighted_anharmonic_linewidth_percent_of_frequency": 2.4, "cubic_forces_at_classical_thermal_displacements_percent_of_harmonic": 16, "four_phonon_percent_of_heat_carrying_phonons_scattering": 12, "tunnelling_percent_of_conductivity": 10}, "ground_state": {"method": "r²SCAN", "program": "dft", "energy_above_hull_meV_per_atom": 63, "magnetic_order": "none"}, "notes_on_the_results": {"notes": ["The isotopes' scattering is by Tamura's formula, with each atom's density of modes from our own sum over 27,777 wavevectors, in place of phono3py's widths.", "The four-phonon rates are our own sum of the golden rule. Beside the quartic constants, their amplitude has the cubic ones in second order, which cancel much of the quartic term where stiff bonds swing.", "Resonances, which the three-phonon rates already count, are subtracted from the four-phonon ones, and a rate that then falls below zero is set to zero.", "The conductivity along c may not be converged, since the mesh of phonons has no more wavevectors along c than the coarser one that checks it.", "In a piezoelectric crystal single modes' lifetimes are sensitive to the dynamical quadrupoles, which are left out. So the listed modes have no lifetimes or shares of the heat, and only the speed is given for the carriers.", "The conductivity would be 13% higher without four-phonon scattering, and 2% lower in the relaxation-time approximation.", "Our own correction for the longest sound waves, which phono3py's mesh samples poorly, gives 10% of the conductivity.", "The grains' walls are taken to scatter every phonon. The conductivity in grains includes 0.20 W/(m K) of tunnelling, which was calculated again with the walls' scattering added to the modes' widths.", "Tunnelling isn't calculated again for the mean values without four-phonon scattering and with one isotope of each element, but is held at 0.20 W/(m K).", "By the fitted force constants, the lowest optical mode at Γ is 36 cm⁻¹, moving the atoms mostly perpendicular to c, with 47% of its kinetic energy on Bi and 44% on O (33% on O2 and 11% on O1); and the lowest mode of the waves that double the cell, at q = (0, 0, 3/2), is 27 cm⁻¹, moving the atoms mostly perpendicular to c, with 72% of its kinetic energy on Bi and 15% on O (15% on O2). Under 40 cm⁻¹ the fit can be off by tens of cm⁻¹, and can hide a weak instability. A mode can be low because its atoms are heavy, so these shares needn't show which atom is held most loosely.", "A separate calculation of its harmonic spectrum, by frozen waves, found no imaginary mode at its own wavevectors.", "The remaining notes are on the crystal's structure and ground state.", "Without spin–orbit coupling, a wide gap in r²SCAN of an oxide of Bi is typically within about 10% of the measured edge of absorption."]}, "run_times": {"this_property": ["Drawing of randomly displaced supercells: 1 s on 4 vCPUs (Intel Xeon).", "r²SCAN single point, 62 runs: from 11 s (36 atoms, 6 k-points) to 50 s (36 atoms, 12 k-points) on 4 vCPUs, summing to 21 min.", "r²SCAN single point, 60 runs: from 7 s (60 atoms, 6 k-points) to 16 s (60 atoms, 2×2×2 k-mesh) on 16 vCPUs (AMD EPYC), summing to 9.8 min.", "r²SCAN DFPT permittivity and Born charges with their ground state (12 atoms, 49 k-points, further k-points of its own for the field's response): 11 s on 16 vCPUs (AMD EPYC).", "phono3py and our own script, phonon Boltzmann transport with three-phonon scattering and randomly sampled four-phonon processes, after a fit of force constants to given forces (12 atoms, 729 three-phonon q-points): 8.4 min on 16 vCPUs (AMD EPYC).", "Together these used 6.3 vCPU-hours."]}}